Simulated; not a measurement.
{"formula": "SrCu2F8", "space_group": "I-4", "property": "electric field gradients and quadrupole couplings", "method": {"name": "r²SCAN", "program": "dft", "known_error": "In our tests on 74 crystals, 83 quadrupole couplings of various elements lay typically 10% from the measured ones, and within 25% four times in five, though small ones can be far off."}, "notes": ["The gradients are for atoms at rest. Vzz is the tensor's principal value of largest size. A coupling is the size of eQVzz/h, for the isotope's tabulated quadrupole moment Q (Stone, IAEA, INDC(NDS)-0833, 2021). A site's number counts its element's sites in the structure's order.", "The remaining notes are on the crystal's structure and ground state.", "In our tests on oxides and fluorides of Cu or Ag that is beyond divalent, the gap in r²SCAN was typically 45 to 65% narrower than HSE06's, which may itself be too wide."], "structure": {"cell": {"a": 9.149, "c": 6.821}, "sites": [["Sr", "2a", 0, 0, 0], ["Sr", "2c", 0, 0.5, 0.25], ["Cu", "8g", 0.1591, 0.2168, 0.622], ["F", "8g", 0.0174, 0.8296, 0.7004], ["F", "8g", 0.0506, 0.7799, 0.2781], ["F", "8g", 0.1, 0.3878, 0.5458], ["F", "8g", 0.1647, 0.2489, 0.0295]], "relaxed_in": "r²SCAN", "starting_structure": "a guess, made by putting other elements into a known structure and scaling its cell"}, "values": {"sites": {"Sr1": {"Vzz_1e21_V_per_m2": -4.4, "asymmetry": 0.0, "isotope": "87Sr", "quadrupole_coupling_size_MHz": 32.5, "highest_NQR_line_MHz": 5.41}, "Sr2": {"Vzz_1e21_V_per_m2": -4.36, "asymmetry": 0.0, "isotope": "87Sr", "quadrupole_coupling_size_MHz": 32.1, "highest_NQR_line_MHz": 5.35}, "Cu": {"Vzz_1e21_V_per_m2": -22.8, "asymmetry": 0.02, "Vzz_axis": "at 86° to its shortest bond (to F)", "isotope": "63Cu", "quadrupole_coupling_size_MHz": 121, "highest_NQR_line_MHz": 60.6}, "F1": {"Vzz_1e21_V_per_m2": 20.7, "asymmetry": 0.19}, "F2": {"Vzz_1e21_V_per_m2": 19.2, "asymmetry": 0.06}, "F3": {"Vzz_1e21_V_per_m2": 22.1, "asymmetry": 0.14}, "F4": {"Vzz_1e21_V_per_m2": 20.1, "asymmetry": 0.08}}}, "ground_state": {"method": "r²SCAN", "program": "dft", "energy_above_hull_meV_per_atom": 50, "magnetic_order": "none"}, "notes_on_the_results": {"notes": ["Among the atoms of Cu, Vzz lies along 4 different directions.", "By Löwdin's projections, Cu's d orbitals hold 8.96 electrons, and dxy + dx²−y² − (dxz + dyz)/2 − dz² is −0.90, with z along the axis of Vzz. These counts move charge from anions to cations, so they compare only between sites with like neighbours, and to about 0.03 electron. A positive imbalance makes Vzz more positive, but uneven p orbitals, which aren't counted, often outweigh it."]}, "run_times": {"this_property": ["r²SCAN single point with electric field gradients (22 atoms, 160 k-points): 8 s on 16 vCPUs (AMD EPYC).", "r²SCAN single point (22 atoms, 160 k-points): 9 s on 16 vCPUs (AMD EPYC).", "Together these used 4.5 vCPU-minutes."]}}